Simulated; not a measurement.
{"formula": "BaCaMgAsP", "space_group": "Cmc2_1", "property": "point defect", "of": {"defect": "C on P's site"}, "method": {"name": "r²SCAN+rVV10 supercell at one k-point, searched from several starting structures in PBEsol, corrected for its size, and set against HSE06's band edges", "program": "VASP 6.6.1, with our DFT code for the band edges and the permittivity, and pydefect 0.10.1 for the correction", "known_error": "Twenty-four acceptors' levels were 0.26 eV from measured ones on average, and mostly too deep; formation energies were 0.5 eV off for Schottky and Frenkel pairs, nearly all in halides, and a like calculation of neutral oxygen vacancies was 0.8 eV off."}, "notes": ["Charges from +1 to −1 were calculated, in a supercell of 50 atoms whose images lie 11.3 Å apart. There, at one mean-value k-point, away from Γ, VASP relaxed ten defect structures with PBEsol, and then, with r²SCAN+rVV10, the best at each charge that the defect held. A relaxation stops, often at its first step in the second functional, once it is predicted to gain under 4 meV more in the first or 8 meV in the second, and that gain is counted. One that runs out of steps may have up to 50 meV left. The size correction (after Kumagai and Oba) uses a static permittivity of 14.7 to 17.4 by axis.", "Only the nearest neighbours are listed, so longer bonds may be left out."], "caution": "The crystal's structure or ground state is in some doubt; see the notes after the results.", "values": {"host_band_gap_eV": 1.31, "stable_charges": [0, -1], "transition_levels": [{"charges": "0/-1", "above_valence_band_eV": 0.65, "below_conduction_band_eV": 0.67}], "formation_energy_with_fermi_level_at_valence_band_top_eV": {"0": 2.26, "-1": 2.9}, "formation_energy_with_fermi_level_in_mid_gap_eV": 2.25, "growth_for_these_energies": {"favours_the_defect": "most", "chemical_potentials_from_elements_at_0_K_eV": {"C": -0.15, "P": -2.73}, "in_equilibrium_with": ["solid BaCaMgAs₂ from OQMD", "solid BaCaMgP₂ from OQMD", "solid Ba₂₀As₁₃ from the Materials Project", "solid Ba₂Mg₁₇ from the Materials Project", "solid Ca₂C₃ from our own calculations", "solid BaCa₂As₂ (structure by analogy)"]}, "unpaired_electrons": {"0": 1, "-1": 0}, "capture_of_a_carrier": {"charge_before": 0, "captures": "electron", "zero_phonon_line_eV": 0.67, "relaxation_energy_eV": 0.33, "mean_phonon_energy_meV": 24, "huang_rhys_factor": 13.6, "classical_barrier_to_nonradiative_capture_eV": 0.08, "emission_peak_if_radiative_eV": 0.34, "emission_width_at_300_K_eV": 0.32}}, "structure": {"cell": {"a": 4.394, "b": 17.381, "c": 7.118}, "sites": [["Ba", "4a", 0, 0.2018, 0], ["Ca", "4a", 0, 0.0287, 0.309], ["Mg", "4a", 0, 0.4066, 0.1412], ["As", "4a", 0, 0.4443, 0.5171], ["P", "4a", 0, 0.1613, 0.5511]], "relaxed_in": "r²SCAN+rVV10", "starting_structure": "a calculated one from the Open Quantum Materials Database"}, "ground_state": {"method": "r²SCAN+rVV10", "program": "our DFT code", "energy_above_hull_meV_per_atom": 4, "magnetic_order": "none"}, "notes_on_the_results": {"notes": ["Aligned by the mean electrostatic potential, HSE06's valence-band top lies 0.21 eV below r²SCAN+rVV10's, and its conduction-band bottom 0.11 eV above r²SCAN+rVV10's, whose gap is 1.00 eV with the supercell's settings. Unless it is said below, a deep level stays put while those edges move, so its depth changes by that edge's shift.", "At a charge of −1, it has 2 Mg at 2.26 Å, 1 Ca at 2.63 Å and 3 Ba at 2.97 to 3.11 Å, where P had 2 Mg at 2.57 Å, 1 Ca at 2.88 Å and 3 Ba at 3.26 Å. At a charge of 0, with one unpaired electron and 70% of the atoms' spin on one C, it has 2 Mg at 2.27 Å, 1 Ca at 2.66 Å and 3 Ba at 2.91 to 3.42 Å, where P had 2 Mg at 2.57 Å, 1 Ca at 2.88 Å and 3 Ba at 3.26 Å, and lies 0.4 Å off the site.", "These energies put the crystal 4 meV per atom above its competing phases of other formulas, which is within the functional's error, so it is taken as level with them, which narrows the chemical potentials' range or fixes them.", "At a charge of 0 the defect can capture an electron from the conduction-band bottom, which frees 0.67 eV. The atoms then move, by 3.3 amu^½ Å in mass-weighted distance, and give 0.33 eV to phonons, so the emission peaks at 0.34 eV. Of that relaxation, 0.11 eV is the correction for the cell's size, mostly for the ions' polarisation beyond it. The motion and its forces are only those within the cell. By the forces that set off that motion, the phonons' mean energy is 24 meV, and so the Huang–Rhys factor is 14. That makes the band 0.21 eV wide at half its height in the cold, and 0.32 eV at 300 K. The two states' parabolas cross 0.08 eV up, which is the classical barrier to capture without light. Any error in HSE06's gap passes into these energies. Stiff modes rule the phonons' mean energy, so the Huang–Rhys factor is a lower bound. In our tests in GaN, this method's emission peaks were 0.15 to 0.9 eV too low.", "The remaining notes are on the crystal's structure and ground state.", "At its size, the gap in r²SCAN+rVV10 is typically 20 to 40% too narrow, by our tests, and can be under half the real one."]}, "run_times": {"this_property": ["Our DFT code, r²SCAN single point, 2 runs (10 atoms): 15 s (40 k-points) and 27 s (162 k-points) on 4 vCPUs (AMD EPYC).", "Our DFT code, r²SCAN single point with band energies, 2 runs (10 atoms, 40 k-points): 12 s (bands at 8 k-points) and 29 s (bands at 63 k-points) on 4 vCPUs (AMD EPYC).", "Our DFT code, HSE06 single point with band energies (10 atoms, 48 k-points, bands at 2 k-points): 2.2 min on 16 vCPUs (Intel Xeon).", "Our DFT code, r²SCAN single point with band energies (10 atoms, 80 k-points, bands at 4 k-points): 15 s on 4 vCPUs (Intel Xeon).", "Our DFT code, r²SCAN DFPT Γ-point phonons, permittivity and Born charges with their ground state (10 atoms, 120 k-points, further k-points of its own for the field's response): 2.9 min on 16 vCPUs (Intel Xeon).", "pydefect, finite-size charge corrections, 17 runs: 2 to 3 s each on 4 vCPUs, summing to 42 s.", "Its runs, timed or not, include those on the perfect crystal, and any on an element, but not those behind its hull of competing phases."]}}